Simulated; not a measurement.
{"formula": "Sr3PtAg3", "space_group": "C2/m", "property": "relaxed structure and formation energy", "method": {"name": "r²SCAN", "program": "our DFT code", "known_error": "On alloys and other crystals with few anions or none in our tests, it missed measured formation enthalpies by 0.05 eV per atom and volumes by 1.5% on average. Its competing phases and elements may have used any of our builds. Put on one zero, their energies agreed within 0.13 meV per atom in nine of ten, but about one magnetic run in fifty ended in another state."}, "notes": ["A learned potential took the relaxation's first steps, and DFT finished it. No distortion of lower symmetry was looked for, except any that an order of spins or orbitals brings, so the crystal may be unstable against one.", "The values with spin–orbit coupling rest on a further run, with no atom moved. All the others leave it out. In our tests on six compounds, our DFT code and VASP differed by 0.01 eV per atom on average in the coupling's effect on the formation energy.", "The hull is built from a list of measured and predicted phases of these elements, in the same method. Most of those were relaxed by a learned potential and then loosely by DFT, which in a few left the potential's cell as it was.", "In our tests the cohesive energies of 22 transition metals missed by 0.4 eV per atom on average, and a compound carries its elements' errors in proportion.", "The states at the Fermi level are averaged over about 0.1 eV.", "A label such as Sr1 counts that element's sites, in the structure's order.", "The formation energy is relative to fcc Sr (ferromagnetic in r²SCAN, unlike the real metal; the moments lower that metal by about 8 meV per Sr atom), fcc Pt and fcc Ag.", "Our list of phases has no other structure of this formula, so none was compared."], "values": {"formation_energy_eV_per_atom": -0.419, "energy_above_hull_meV_per_atom": 58, "cohesive_energy_eV_per_atom": 3.23, "band_gap_eV": 0.0, "states_at_fermi_level_per_eV_per_atom": 0.41, "unenhanced_sommerfeld_coefficient_mJ_per_K2_per_mol_of_atoms": 0.96, "density_g_per_cm3": 6.47, "volume_Å3_per_atom": 28.65, "magnetic_order": "none", "formation_energy_with_spin_orbit_eV_per_atom": -0.402, "band_gap_with_spin_orbit_eV": 0.0, "states_at_fermi_level_with_spin_orbit_per_eV_per_atom": 0.41, "dimensions_of_bonding": 3, "is_polar": false, "nearest_neighbours_Å": {"Ag–Ag": 2.68, "Pt–Ag": 2.71, "Sr–Pt": 3.13, "Sr–Ag": 3.19}, "neighbours": {"Sr1": "4 Pt (2 at 3.22, 1 at 3.52 and 1 at 3.59 Å) and 7 Ag at 3.27 to 3.56 Å", "Sr2": "7 Ag (2 at 3.29, 3 at 3.37 and 2 at 3.39 Å) and 6 Sr at 4.06 to 4.19 Å", "Sr3": "2 Pt at 3.13 Å, 6 Ag at 3.19 to 3.46 Å and 4 Sr (1 at 4.02, 1 at 4.12 and 2 at 4.19 Å)", "Pt": "3 Ag (2 at 2.71 and 1 at 2.72 Å) and 6 Sr at 3.13 to 3.59 Å", "Ag1": "1 Ag at 2.68 Å, 2 Pt at 2.71 Å and 6 Sr at 3.19 to 3.39 Å", "Ag2": "2 Ag at 2.88 Å (113° apart) and 7 Sr at 3.29 to 3.46 Å", "Ag3": "1 Pt at 2.72 Å, 1 Ag at 2.88 Å (Pt–Ag–Ag 109°) and 7 Sr at 3.32 to 3.56 Å"}, "lowest_mixture_of_other_formulas": [{"formula": "Sr2PtAg", "space_group": "P2_1/m", "share_of_atoms": 0.571, "formation_energy_eV_per_atom": -0.621, "structure_is_from": "OQMD"}, {"formula": "SrAg2", "space_group": "Imma", "share_of_atoms": 0.429, "formation_energy_eV_per_atom": -0.287, "structure_is_from": "the Materials Project"}], "energy_above_that_mixture_meV_per_atom": 58}, "structure": {"cell": {"a": 11.594, "b": 4.453, "c": 16.584, "beta": 110.45}, "sites": [["Sr", "4i", 0.0814, 0, 0.4061], ["Sr", "4i", 0.1018, 0, 0.9222], ["Sr", "4i", 0.2611, 0, 0.2383], ["Pt", "4i", 0.242, 0, 0.6297], ["Ag", "4i", 0.3847, 0, 0.4428], ["Ag", "4i", 0.393, 0, 0.9227], ["Ag", "4i", 0.4542, 0, 0.7685]], "relaxed_in": "r²SCAN", "before_relaxation": {"source": "a calculated one from the Alexandria database", "space_group": "C2/m", "cell": {"a": 11.697, "b": 4.462, "c": 16.735, "beta": 110.09}, "sites": [["Sr", "4i", 0.0805, 0, 0.4054], ["Sr", "4i", 0.102, 0, 0.9226], ["Sr", "4i", 0.2592, 0, 0.2381], ["Pt", "4i", 0.245, 0, 0.6309], ["Ag", "4i", 0.3842, 0, 0.4428], ["Ag", "4i", 0.3909, 0, 0.923], ["Ag", "4i", 0.4578, 0, 0.7688]]}}, "notes_on_the_results": {"notes": ["No lower state came from starting with parallel spins."]}, "run_times": {"relaxation_and_ground_state": ["The learned potential PET-MAD, first guess at the structure, which DFT may not use (14 atoms): 23 s on 4 vCPUs (AMD EPYC).", "Our DFT code, r²SCAN single point (14 atoms, 25 k-points, spin-polarised): 31 s on 4 vCPUs (Intel Xeon).", "Our DFT code, r²SCAN single point, 4 runs (14 atoms): from 4 s (108 k-points, light settings) to 33 s (108 k-points, spin-polarised, light settings) on 16 vCPUs, summing to 56 s.", "Our DFT code, r²SCAN relaxation (14 atoms, 120 k-points, 4 steps): 10 s on 16 vCPUs (AMD EPYC).", "Our DFT code, r²SCAN single point with band energies (14 atoms, 120 k-points, bands at 183 k-points): 46 s on 16 vCPUs (Intel Xeon).", "Our DFT code, r²SCAN single point with density of states (14 atoms, 64 k-points, 512-point k-mesh for the density of states): 19 s on 16 vCPUs (Intel Xeon).", "Our DFT code, r²SCAN+SOC single point with density of states (14 atoms, 64 k-points, 512-point k-mesh for the density of states): 79 s on 16 vCPUs (Intel Xeon).", "Together these used 60 vCPU-minutes."]}}